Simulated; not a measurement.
{"formula": "Hf3ZrO8", "space_group": "I-42m", "property": "Raman spectrum", "method": {"name": "harmonic modes at Γ, from force constants, Born charges and Raman tensors by perturbation theory in r²SCAN, with Placzek's formula for a powder's areas at 532 nm and 300 K, off resonance", "program": "The DFT code, with our own scripts for the modes, their symmetries and their areas", "known_error": "In our tests on 40 insulators, half of 110 measured Raman lines were met within 1.4%, and nine in ten within 7%; the line of largest area was the one that is measured strongest in 8 of 10 crystals (whose spectra we took from memory), and no efficiency was set against a measured one."}, "notes": ["Strongest means of largest area. Widths aren't calculated, and a narrow line may stand taller.", "Only a few kinds of bond are examined in naming a mode's motion, so it may also stretch others.", "The values leave out spin–orbit coupling.", "The remaining notes are on the crystal's structure and ground state.", "The gap in r²SCAN is typically 20 to 30% too narrow, by our tests."], "structure": {"cell": {"a": 5.067, "c": 10.419}, "sites": [["Hf", "2a", 0, 0, 0], ["Hf", "4d", 0, 0.5, 0.25], ["Zr", "2b", 0, 0, 0.5], ["O", "8i", 0.2487, 0.2487, 0.0985], ["O", "8i", 0.2498, 0.2498, 0.3478]], "relaxed_in": "r²SCAN", "starting_structure": "an ordered model of a disordered alloy, made by putting other elements into a structure from the Materials Project or the Crystallography Open Database and relaxing it with the learned potential PET-OMat"}, "values": {"lines_allowed_by_symmetry": 22, "strongest_line_cm-1": 310, "strongest_line_percent_of_area": 54, "strongest_line_efficiency_1e-9_per_cm_per_sr": 260, "total_efficiency_1e-9_per_cm_per_sr": 480, "lines": [{"frequency_cm-1": 55, "symmetry": "B1", "area_percent_of_strongest": "<1", "kinetic_energy_and_motion": "Hf 83%, O 17%"}, {"frequency_cm-1": 70, "symmetry": "E", "area_percent_of_strongest": "<1", "kinetic_energy_and_motion": "O 89%; stretches Hf–O"}, {"frequency_cm-1": 78, "symmetry": "B2", "area_percent_of_strongest": "<1", "kinetic_energy_and_motion": "Hf 50%, Zr 31%, O 19%"}, {"frequency_cm-1": 108, "symmetry": "E", "area_percent_of_strongest": 6, "kinetic_energy_and_motion": "Hf 83%"}, {"frequency_cm-1": 152, "symmetry": "A1", "area_percent_of_strongest": "<1", "kinetic_energy_and_motion": "O 100%"}, {"frequency_cm-1": 182, "symmetry": "E", "area_percent_of_strongest": "<1", "kinetic_energy_and_motion": "Hf 95%"}, {"frequency_cm-1": 225, "symmetry": "E", "area_percent_of_strongest": "<1", "kinetic_energy_and_motion": "Zr 65%, Hf 26%"}, {"frequency_cm-1": 241, "symmetry": "B2", "area_percent_of_strongest": 17, "kinetic_energy_and_motion": "Hf 62%, Zr 22%, O 16%"}, {"frequency_cm-1": 289, "symmetry": "B1", "area_percent_of_strongest": "<1", "kinetic_energy_and_motion": "O 84%, Hf 16%"}, {"frequency_cm-1": 301, "symmetry": "B2", "area_percent_of_strongest": "<1", "kinetic_energy_and_motion": "O 73%, Zr 23%"}, {"frequency_cm-1": 310, "symmetry": "A1", "area_percent_of_strongest": 100, "kinetic_energy_and_motion": "O 100%; stretches Hf–O"}, {"frequency_cm-1": 325, "symmetry": "B2", "area_percent_of_strongest": "<1", "kinetic_energy_and_motion": "O 80%; stretches Hf–O"}, {"frequency_cm-1": 445, "symmetry": "E", "area_percent_of_strongest": 17, "kinetic_energy_and_motion": "O 99%"}, {"frequency_cm-1": 458, "symmetry": "E", "area_percent_of_strongest": "<1", "kinetic_energy_and_motion": "O 92%; stretches Hf–O"}, {"frequency_cm-1": 471, "symmetry": "E", "area_percent_of_strongest": "<1", "kinetic_energy_and_motion": "O 95%; stretches Hf–O"}, {"frequency_cm-1": 482, "symmetry": "E", "area_percent_of_strongest": "<1", "kinetic_energy_and_motion": "O 92%"}, {"frequency_cm-1": 601, "symmetry": "B2", "area_percent_of_strongest": 7, "kinetic_energy_and_motion": "O 95%"}, {"frequency_cm-1": 619, "symmetry": "B2", "area_percent_of_strongest": "<1", "kinetic_energy_and_motion": "O 100%"}, {"frequency_cm-1": 624, "symmetry": "B1", "area_percent_of_strongest": "<1", "kinetic_energy_and_motion": "O 100%; stretches Hf–O"}, {"frequency_cm-1": 658, "symmetry": "A1", "area_percent_of_strongest": "<1", "kinetic_energy_and_motion": "O 100%; stretches Hf–O"}, {"frequency_cm-1": 668, "symmetry": "E", "area_percent_of_strongest": 35, "kinetic_energy_and_motion": "O 99%; stretches Hf–O"}, {"frequency_cm-1": 716, "symmetry": "A1", "area_percent_of_strongest": 1, "kinetic_energy_and_motion": "O 100%"}], "optical_modes_by_where_symmetry_allows_them": {"Raman": "4A1 + 3B1", "Raman and infrared": "6B2 + 9E", "neither Raman nor infrared": "2A2"}, "mean_electronic_permittivity": 4.81}, "ground_state": {"method": "r²SCAN", "program": "dft", "energy_above_hull_meV_per_atom": 43, "magnetic_order": "none"}, "notes_on_the_results": {"notes": ["In the vibration at 310 cm⁻¹, with the largest move of an atom taken as 0.1 Å, the first-order changes of length include −0.05 to +0.07 Å for Hf–O (2.06 to 2.39 Å long, and changing most at 2.39) and −0.05 to +0.06 Å for Zr–O (2.07 to 2.39 Å long, and changing most at 2.39).", "Polar modes are given at their transverse frequencies, with only the Raman area that is scattered within about 15 cm⁻¹ of those. Their longitudinal and oblique waves scatter at other frequencies, up to 730 cm⁻¹, and are left out of the lines, the total and the shares.", "A separate calculation of its harmonic spectrum, by frozen waves, found no imaginary mode at its own wavevectors."]}, "run_times": {"this_property": ["r²SCAN DFPT Γ-point phonons, permittivity and Born charges with their ground state (12 atoms, 75 k-points, further k-points of its own for the field's response): 20 s on 16 vCPUs (AMD EPYC).", "r²SCAN DFPT Raman tensors and χ⁽²⁾ with their ground state (12 atoms, 3×3×3 k-mesh, 4×4×4 k-mesh for the density and further k-points of its own for the field's response): 5 s on one H100 GPU.", "Together these used 5.3 vCPU-minutes and 5 s of an H100."]}}